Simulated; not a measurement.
{"formula": "BaCa4Rh", "space_group": "C2/c", "property": "plasma frequency and Fermi velocity", "method": {"name": "r²SCAN", "program": "The DFT code and BoltzTraP2 26.3.1", "known_error": "In our tests on 28 metals, its plasma frequencies missed the measured ones by 13% in the median and were mostly too high, most of all in the magnets Fe and FeSn, at 1.7 and 2.6 times the measured."}, "notes": ["BoltzTraP2 interpolated the bands from 1020 irreducible k-points. The sums over the Fermi surface are at 300 K, without spin–orbit coupling. The plasma frequency is Drude's, unscreened. All electrons are taken to have one mean free path λ, which isn't calculated. Correlations that make electrons heavier are left out.", "These are the figures of the magnetic order that is given, and can change much with that order."], "caution": "The crystal's structure or ground state is in some doubt; see the notes after the results.", "structure": {"cell": {"a": 17.738, "b": 6.984, "c": 7.951, "beta": 105.73}, "sites": [["Ba", "4e", 0, 0.0689, 0.25], ["Ca", "8f", 0.1063, 0.4233, 0.9534], ["Ca", "8f", 0.2094, 0.0776, 0.6675], ["Rh", "4c", 0.25, 0.25, 0]], "relaxed_in": "r²SCAN", "starting_structure": "a calculated one from the Alexandria database"}, "values": {"plasma_frequency_eV": 2.02, "rms_fermi_velocity_1e5_m_per_s": 3.05, "resistivity_times_mean_free_path_1e-16_ohm_m2": 39.5, "lowest_plasma_frequency_eV": 1.77, "highest_plasma_frequency_eV": 2.4, "resistivity_times_mean_free_path_along_best_axis_1e-16_ohm_m2": 28.8, "resistivity_times_mean_free_path_along_worst_axis_1e-16_ohm_m2": 49.7, "spin_polarisation_of_current_percent": -19}, "ground_state": {"method": "r²SCAN", "program": "dft", "energy_above_hull_meV_per_atom": 41, "magnetic_order": "ferromagnetic", "kind_of_order_is_decided_in_this_method": false}, "notes_on_the_results": {"notes": ["The plasma frequency is 2.40 eV at 24° from [10−1], 1.83 along b and 1.77 at 19° from [101], with a root mean square of 2.02.", "The resistivity times λ is 28.8 × 10⁻¹⁶ Ω m² at 24° from [10−1], 47.4 along b and 49.7 at 19° from [101], with a harmonic mean of 39.5.", "The mean plasma frequency is 1.29 eV for the majority spin and 1.56 eV for the minority spin, which add in squares. In these sums the two spins have 0.35 and 0.32 states per eV and atom, with root-mean-square velocities of 2.68 and 3.40 × 10⁵ m/s. With one relaxation time, the current's spin polarisation is 19%, in favour of the minority spin.", "The remaining notes are on the crystal's structure and ground state.", "The magnetic order is undecided, since the lowest states are too close to rank with confidence. DFT often gives a metal weak moments that the real one lacks, so this one's may not be real."]}, "run_times": {"this_property": ["r²SCAN single point with band energies, 8 runs (12 atoms, 256 k-points, spin-polarised): from 88 s (bands at 139 k-points) to 3.1 min (bands at 510 k-points) on 16 vCPUs (AMD EPYC), summing to 19 min.", "BoltzTraP2, band interpolation and Boltzmann transport, 4 runs (12 atoms): from 3 s (15 bands, 58 irreducible k-points) to 6 s (16 bands, 1,020 irreducible k-points) on 4 vCPUs (AMD EPYC), summing to 16 s.", "Together these used 5.0 vCPU-hours."]}}